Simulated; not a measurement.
{"formula": "CdC4N2H4Cl2", "space_group": "C2/m", "property": "phonon spectrum", "method": {"name": "harmonic phonons by finite displacements in r²SCAN+rVV10", "program": "The DFT code for the forces and phonopy 4.13 for the interpolation, with our own scripts for the force constants and sums", "known_error": "In our tests of r²SCAN on insulators without moments, the highest optical frequency at Γ, without any longitudinal shift, was typically 1.3% from the measured one (91 crystals) and the entropy at 298 K 1.2% (62), with nine in ten within about 6 and 4%, but one soft polar mode was 30% too low."}, "notes": ["The force constants are from frozen waves at 6 distinct wavevectors, on a superlattice that is at least 7 Å across.", "The LO–TO splitting is from Born charges and ε∞ found by perturbation theory with r²SCAN.", "The sums over the modes are given whether or not the crystal survives to each temperature, and leave out anharmonicity and thermal expansion.", "An instability between the calculated wavevectors could be missed, as could a weak one to a uniform strain.", "The Debye temperature is that of a Debye spectrum with the same mean frequency, and can lie far from the usual one, which rests on the sound waves.", "The dispersion's lines are in the reciprocal axes of the conventional cell, and run from Γ up to the wave that doubles the primitive cell. A point with * is interpolated, which is least sure for the lowest branches, and can make a real mode imaginary. At ζ = 0 the longitudinal modes have their shift for that direction. On a superlattice under 10 Å across, a low mode with * can be off by half or more, as one was in our test of HfVGe. Here the interpolation may well make the lowest modes too soft.", "Wavevectors q are in the reciprocal axes of the conventional cell.", "The remaining notes are on the crystal's structure and ground state.", "The gap in r²SCAN+rVV10 is typically 20 to 30% too narrow, by our tests."], "caution": "Some of these results are doubtful; see the notes after them.", "structure": {"cell": {"a": 11.722, "b": 7.524, "c": 3.725, "beta": 94.37}, "sites": [["Cd", "2a", 0, 0, 0], ["C", "8j", 0.0912, 0.4078, 0.9104], ["N", "4g", 0, 0.3164, 0], ["H", "8j", 0.1647, 0.3332, 0.8348], ["Cl", "4i", 0.1578, 0, 0.537]], "relaxed_in": "r²SCAN+rVV10", "starting_structure": "a measured one from the Crystallography Open Database"}, "values": {"has_imaginary_modes": false, "highest_frequency_cm-1": 3197, "optical_frequencies_at_gamma_cm-1": [82, 107, 109, 119, 128, 135, 154, 179, 188, 209, 210, 213, 355, 447, 656, 715, 771, 821, 945, 1006, 1007, 1052, 1061, 1109, 1147, 1235, 1261, 1356, 1439, 1507, 1562, 1630, 3183, 3185, 3193, 3195], "frequencies_at_zone_boundary_cm-1": {"q = (1/2, 1/2, 0)": [25, 54, 72, 83, 89, 118, 127, 135, 141, 144, 155, 182, 199, 224, 227, 360, 449, 658, 714, 769, 827, 938, 1002, 1011, 1052, 1066, 1103, 1150, 1240, 1261, 1360, 1439, 1506, 1562, 1630, 3184, 3185, 3192, 3196], "q = (1, 0, 0)": [30, 40, 66, 82, 87, 105, 110, 122, 135, 149, 176, 190, 210, 220, 220, 366, 450, 656, 709, 768, 835, 933, 995, 1015, 1050, 1064, 1104, 1147, 1259, 1260, 1359, 1435, 1505, 1560, 1632, 3184, 3184, 3191, 3197], "q = (1, 0, 1/2)": [50, 57, 84, 90, 92, 104, 112, 130, 166, 173, 193, 204, 216, 220, 225, 373, 454, 654, 708, 770, 835, 938, 998, 1015, 1049, 1065, 1105, 1145, 1238, 1258, 1359, 1435, 1504, 1560, 1629, 3184, 3185, 3191, 3197], "q = (0, 0, 1/2)": [53, 67, 91, 101, 104, 105, 110, 119, 164, 172, 193, 203, 216, 221, 226, 364, 457, 654, 712, 773, 824, 947, 1008, 1008, 1051, 1062, 1102, 1147, 1237, 1258, 1356, 1436, 1505, 1561, 1629, 3183, 3186, 3193, 3195], "q = (1/2, 1/2, 1/2)": [66, 76, 85, 96, 110, 111, 122, 134, 148, 165, 171, 189, 220, 228, 231, 370, 454, 656, 711, 773, 829, 941, 1004, 1013, 1050, 1063, 1102, 1146, 1237, 1258, 1358, 1435, 1505, 1561, 1629, 3184, 3185, 3192, 3196]}, "dispersion_cm-1": {"(ζ, 0, 0)": {"ζ = 0": [0, 0, 0, 82, 107, 109, 119, 128, 135, 154, 179, 188, 210, 213, 238, 355, 448, 655, 715, 771, 821, 945, 1006, 1007, 1052, 1061, 1109, 1147, 1235, 1263, 1356, 1447, 1507, 1562, 1630, 3183, 3185, 3193, 3195], "ζ = 1/2*": [22, 25, 49, 81, 101, 105, 117, 122, 134, 152, 177, 190, 210, 214, 232, 360, 449, 656, 712, 769, 828, 939, 999, 1012, 1051, 1063, 1107, 1146, 1245, 1262, 1359, 1442, 1505, 1561, 1631, 3183, 3185, 3192, 3196], "ζ = 1": [30, 40, 66, 82, 87, 105, 110, 122, 135, 149, 176, 190, 210, 220, 220, 366, 450, 656, 709, 768, 835, 933, 995, 1015, 1050, 1064, 1104, 1147, 1259, 1260, 1359, 1435, 1505, 1560, 1632, 3184, 3184, 3191, 3197]}, "(0, ζ, 0)": {"ζ = 0": [0, 0, 0, 82, 107, 109, 128, 135, 149, 154, 179, 188, 209, 213, 215, 355, 447, 655, 715, 771, 821, 945, 1006, 1007, 1052, 1067, 1109, 1151, 1235, 1261, 1356, 1439, 1507, 1562, 1630, 3183, 3186, 3193, 3195], "ζ = 1/2*": [25, 46, 75, 85, 86, 116, 132, 133, 143, 146, 156, 182, 197, 218, 229, 361, 449, 658, 714, 769, 827, 938, 1001, 1012, 1052, 1066, 1102, 1150, 1242, 1261, 1358, 1437, 1506, 1562, 1630, 3184, 3185, 3192, 3196], "ζ = 1": [30, 40, 66, 82, 87, 105, 110, 122, 135, 149, 176, 190, 210, 220, 220, 366, 450, 656, 709, 768, 835, 933, 995, 1015, 1050, 1064, 1104, 1147, 1259, 1260, 1359, 1435, 1505, 1560, 1632, 3184, 3184, 3191, 3197]}, "(0, 0, ζ)": {"ζ = 0": [0, 0, 0, 84, 107, 109, 119, 128, 135, 154, 188, 209, 210, 213, 223, 355, 456, 655, 715, 771, 825, 945, 1006, 1007, 1052, 1061, 1109, 1147, 1235, 1261, 1356, 1440, 1507, 1562, 1630, 3183, 3185, 3193, 3195], "ζ = 1/4*": [30, 33, 73, 100, 106, 107, 110, 122, 164, 172, 190, 197, 207, 209, 231, 359, 457, 655, 713, 772, 825, 946, 1007, 1007, 1051, 1062, 1106, 1147, 1236, 1260, 1356, 1438, 1506, 1561, 1629, 3183, 3186, 3193, 3195], "ζ = 1/2": [53, 67, 91, 101, 104, 105, 110, 119, 164, 172, 193, 203, 216, 221, 226, 364, 457, 654, 712, 773, 824, 947, 1008, 1008, 1051, 1062, 1102, 1147, 1237, 1258, 1356, 1436, 1505, 1561, 1629, 3183, 3186, 3193, 3195]}}, "density_of_states": {"bin_width_cm-1": 200, "percent_of_modes": [31, 10, 3, 8, 6, 15, 8, 8, 3, 0, 0, 0, 0, 0, 0, 10]}, "mean_frequency_cm-1": 921, "mean_frequency_by_element_cm-1": {"Cd": 109, "C": 853, "N": 714, "H": 1678, "Cl": 155}, "debye_temperature_of_the_mean_frequency_K": 1766, "widest_gap_cm-1": 1551, "branch_groups": [{"branches": 15, "range_cm-1": [0, 238], "kinetic_energy_percent": {"Cl": 40, "C": 23, "Cd": 20, "N": 13}}, {"branches": 1, "range_cm-1": [355, 373], "kinetic_energy_percent": {"C": 63, "H": 37}}, {"branches": 1, "range_cm-1": [447, 457], "kinetic_energy_percent": {"N": 67, "C": 24}}, {"branches": 1, "range_cm-1": [653, 658], "kinetic_energy_percent": {"N": 61, "C": 34}}, {"branches": 1, "range_cm-1": [708, 715], "kinetic_energy_percent": {"C": 85}}, {"branches": 1, "range_cm-1": [768, 773], "kinetic_energy_percent": {"C": 46, "N": 36, "H": 18}}, {"branches": 1, "range_cm-1": [821, 835], "kinetic_energy_percent": {"H": 87, "C": 12}}, {"branches": 1, "range_cm-1": [933, 947], "kinetic_energy_percent": {"H": 79, "C": 21}}, {"branches": 2, "range_cm-1": [995, 1015], "kinetic_energy_percent": {"H": 68, "C": 31}}, {"branches": 1, "range_cm-1": [1049, 1052], "kinetic_energy_percent": {"C": 62, "N": 28}}, {"branches": 1, "range_cm-1": [1061, 1067], "kinetic_energy_percent": {"N": 54, "C": 33, "H": 13}}, {"branches": 1, "range_cm-1": [1102, 1109], "kinetic_energy_percent": {"H": 56, "C": 35}}, {"branches": 1, "range_cm-1": [1145, 1151], "kinetic_energy_percent": {"C": 52, "H": 45}}, {"branches": 2, "range_cm-1": [1235, 1263], "kinetic_energy_percent": {"H": 41, "C": 38, "N": 21}}, {"branches": 1, "range_cm-1": [1355, 1360], "kinetic_energy_percent": {"H": 82, "N": 14}}, {"branches": 1, "range_cm-1": [1434, 1447], "kinetic_energy_percent": {"H": 47, "C": 38, "N": 14}}, {"branches": 1, "range_cm-1": [1504, 1507], "kinetic_energy_percent": {"H": 46, "C": 44, "N": 10}}, {"branches": 1, "range_cm-1": [1560, 1562], "kinetic_energy_percent": {"C": 51, "N": 44}}, {"branches": 1, "range_cm-1": [1629, 1632], "kinetic_energy_percent": {"C": 76, "H": 14, "N": 10}}, {"branches": 4, "range_cm-1": [3183, 3197], "kinetic_energy_percent": {"H": 91}}], "zero_point_energy_meV_per_atom": 171.2, "vibrational_free_energy_meV_per_atom": {"50 K": 171, "100 K": 169, "200 K": 160, "298 K": 145, "600 K": 78, "1000 K": -52}, "vibrational_entropy_J_per_K_mol_atoms": {"50 K": 2.1, "100 K": 5.8, "200 K": 11.7, "298 K": 16.1, "600 K": 26.3, "1000 K": 36.0}, "isochoric_heat_capacity_J_per_K_mol_atoms": {"50 K": 3.6, "100 K": 7.0, "200 K": 9.9, "298 K": 12.1, "600 K": 17.3, "1000 K": 20.6}, "isochoric_specific_heat_at_298_K_J_per_g_K": 0.597, "mean_on_site_force_constant_N_per_m": {"Cd": 105, "C": 821, "N": 632, "H": 232, "Cl": 57}, "rms_displacement_along_one_axis_at_298_K_Å": null, "rms_displacement_along_one_axis_at_0_K_Å": null, "rms_displacement_by_axis_at_298_K_Å": null}, "ground_state": {"method": "r²SCAN+rVV10", "program": "dft", "energy_above_hull_meV_per_atom": 196, "magnetic_order": "none"}, "notes_on_the_results": {"notes": ["No mode is imaginary at the wavevectors that were calculated. Between them the interpolation dips to 10i cm⁻¹ in a few modes, which is probably its own error. Calculated directly at q = (1/8, 1/8, 1/8), where it gave 6i, the lowest mode is 22 cm⁻¹.", "The optical frequencies at Γ are without the shift of the longitudinal modes, which takes none above the highest.", "The zone's boundary is listed only where a wave doubles the cell. The softest mode there has 59% of its kinetic energy on Cd and 31% on Cl, and moves the atoms mostly along c.", "The displacements are unsettled and may be far off, and the sums at 50 to 200 K are less sure than the rest, since they rest on the longest waves, which the interpolation makes too soft."]}, "run_times": {"this_property": ["r²SCAN+rVV10 single point, 26 runs (13 atoms): from 10 s (96 k-points) to 20 s (128 k-points) on 4 vCPUs (AMD EPYC), summing to 6.7 min.", "r²SCAN+rVV10 single point, 98 runs: from 6 s (26 atoms, 48 k-points) to 44 s (104 atoms, 16 k-points) on 16 vCPUs, summing to 25 min.", "r²SCAN DFPT permittivity and Born charges with their ground state (13 atoms, 54 k-points, further k-points of its own for the field's response): 9 s on 16 vCPUs (AMD EPYC).", "phonopy, phonon spectrum and thermal properties from given force constants (13 atoms): 6 s on 4 vCPUs (AMD EPYC).", "phonopy, phonon density of states from given force constants (13 atoms): 3 s on 4 vCPUs (AMD EPYC).", "phonopy, phonon dispersion from given force constants (13 atoms): 2 s on 4 vCPUs (AMD EPYC).", "Together these used 7.1 vCPU-hours."]}}